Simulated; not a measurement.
{"formula": "Ag2BeSnSe4", "space_group": "I-42m", "property": "point defect", "of": {"defect": "Cr on Sn's site"}, "method": {"name": "DD-RSH-CAM supercell at one k-point, with the atoms held where r²SCAN+rVV10 left them after a search in PBEsol, and corrected for its size", "program": "VASP 6.6.1, with our DFT code for the band gap and the permittivities, and pydefect 0.10.1 for the correction", "known_error": "Only four levels of V to Ni in semiconductors were checked, which were 0.5 eV from measured ones on average and up to 1.2."}, "notes": ["Those differ slightly, which adds to the error of any difference between the runs, and can by itself fail a check.", "Only the nearest neighbours are listed, so longer bonds may be left out.", "The remaining notes are on the crystal's structure and ground state.", "The ground state's two gaps alone don't show whether spin–orbit coupling has inverted the bands.", "r²SCAN+rVV10 puts Cu's and Ag's filled d levels too high, so such a compound's gap is typically 0.6 to 1.1 eV too narrow, and can close."], "caution": "Some of these results are doubtful; see the notes after them.", "values": {"host_band_gap_eV": 0.9, "stable_charges": null, "transition_levels": [{"charges": "+1/0", "above_valence_band_eV": null, "below_conduction_band_eV": null}, {"charges": "0/-1", "above_valence_band_eV": null, "below_conduction_band_eV": null}]}, "structure": {"cell": {"a": 5.52, "c": 12.643}, "sites": [["Ag", "4d", 0, 0.5, 0.25], ["Be", "2a", 0, 0, 0], ["Sn", "2b", 0, 0, 0.5], ["Se", "8i", 0.2254, 0.2254, 0.1116]], "relaxed_in": "r²SCAN+rVV10", "starting_structure": "a calculated one, made by putting other elements into a structure from the Materials Project or the Crystallography Open Database and relaxing it with the learned potential PET-OMat"}, "ground_state": {"method": "r²SCAN+rVV10", "program": "our DFT code", "energy_above_hull_meV_per_atom": 54, "magnetic_order": "none"}, "notes_on_the_results": {"notes": ["Charges from +2 to −2 were calculated, in a supercell of 48 atoms whose images lie 10.8 Å apart. There, at one mean-value k-point, away from Γ, VASP relaxed 26 defect structures with PBEsol, and then, with r²SCAN+rVV10, the best at each charge that the defect held. A relaxation stops, often at its first step in the second functional, once it is predicted to gain under 4 meV more in the first or 8 meV in the second, and that gain is counted. One that runs out of steps may have up to 50 meV left. The size correction (after Kumagai and Oba) uses a static permittivity of 9.5 to 12.0 by axis, from our DFT code's perturbation theory with r²SCAN. That functional gives this crystal a direct gap of only 0.19 eV, so the permittivity is a rough one, from a coarse k-mesh that avoids the points of high symmetry.", "VASP then ran DD-RSH-CAM on five of the defect's structures and on the perfect cell, with the atoms held. Those are the states that were stable in r²SCAN or might become so, with any other spin that lay lowest in PBEsol but that neither of the two could hold, and the hybrid hasn't tested any other charge. The valence-band top is the perfect cell's highest level, moved by r²SCAN's step from its k-point to the true top, and the gap of 0.9 eV is DD-RSH-CAM's by our DFT code. These values leave out spin–orbit coupling, which narrows the ground state's gap by 0.06 eV. DD-RSH-CAM's share of exact exchange falls from 100% at short range to 10% at long range, which is the inverse of the crystal's electronic permittivity, and is half way between at 0.4 Å.", "A carrier is widely spread in the hybrid. In so small a cell its exchange with itself and the size correction then make its level too deep, so that isn't settled.", "As the Fermi level rises through the gap, the defect's charge seems to go from +1 to 0, then −1. (+1/0) isn't settled, and came out 0.11 eV above the valence-band top and 0.80 eV below the conduction-band bottom. (0/−1) isn't settled, and came out 0.31 eV above the valence-band top and 0.59 eV below the conduction-band bottom.", "Counting from the valence-band top, the study from r²SCAN+rVV10's energies, in HSE06's gap of 0.7 eV, has (0/−1) at 0.64 eV. That puts (0/−1) 0.08 eV below HSE06's conduction-band bottom.", "At a charge of +1, with one unpaired electron and 60% of the atoms' spin on one Cr, it has 4 Se at 2.37 Å, where Sn had 4 Se at 2.57 Å. At a charge of 0, with two unpaired electrons and 72% of the atoms' spin on one Cr, it has 4 Se at 2.37 to 2.41 Å, where Sn had 4 Se at 2.57 Å. At a charge of −1, with three unpaired electrons and 85% of the atoms' spin on one Cr, it has 4 Se at 2.43 to 2.46 Å, where Sn had 4 Se at 2.57 Å.", "In DD-RSH-CAM some of the charge is in a band at a charge of +2 and −2, so those are left out.", "At a charge of +1, DD-RSH-CAM leaves a force of 0.9 eV/Å, net of any in the perfect cell, on an atom, so that state might gain up to some tenths of an eV by relaxing. At a charge of +1 a carrier has a wide orbital, which in so small a cell gains up to 0.18 eV too much by exchange with itself, so it may be bound that much less.", "Where Cr has a partly filled d or f shell, its levels are less sure, since its structures and spins come from semilocal functionals, and a hybrid too can misplace such a shell. At a charge of +1 the host's own atoms have taken moments in the hybrid, which the runs without spin lack. That can make it far too stable, so these levels and energies can't be trusted."]}, "run_times": {"this_property": ["Our DFT code, r²SCAN DFPT permittivity and Born charges with their ground state (8 atoms, 200 k-points, 600-point k-mesh for the density and further k-points of its own for the field's response): 4.6 min on 4 vCPUs (Intel Xeon Platinum 8375C).", "Our DFT code, RPA@r²SCAN dielectric matrix at one q-point with its ground state (8 atoms, 4 k-points, 804 empty bands, 150 eV screening cutoff): 25 s on 16 vCPUs (Intel Xeon).", "Our DFT code, DD-RSH-CAM single point, 2 runs (8 atoms, 75 k-points): 47 to 83 s each on 16 vCPUs (AMD EPYC).", "Our DFT code, DD-RSH-CAM's screened stand-in single point with band energies, 2 runs (8 atoms, 75 k-points): 35 s (bands at 3 k-points) and 55 s (bands at 1 k-point) on 16 vCPUs.", "Our DFT code, r²SCAN single point, 2 runs (8 atoms): 7 s (75 k-points) and 14 s (200 k-points) on 4 vCPUs (AMD EPYC).", "Our DFT code, r²SCAN single point with band energies, 3 runs (8 atoms, 147 k-points): from 9 s (bands at 3 k-points) to 18 s (bands at 70 k-points) on 4 vCPUs (AMD EPYC), summing to 37 s.", "Our DFT code, HSE06 single point with band energies, 2 runs (8 atoms, 75 k-points): 51 s (bands at 1 k-point) and 80 s (bands at 3 k-points) on 16 vCPUs (AMD EPYC).", "Our DFT code, HSE06 single point (8 atoms, 75 k-points): 19 s on 16 vCPUs (AMD EPYC).", "Our DFT code, r²SCAN single point with band energies (8 atoms, 147 k-points, bands at 4 k-points): 10 s on 4 vCPUs (Intel Xeon 6975P-C).", "Our DFT code, r²SCAN DFPT permittivity and Born charges with their ground state (8 atoms, 75 k-points): 32 min on 4 vCPUs (Intel Xeon Platinum 8124M).", "Our DFT code, r²SCAN DFPT Γ-point phonons with their ground state (8 atoms, 75 k-points): 54 min on 4 vCPUs (Intel Xeon 6975P-C).", "pydefect, finite-size charge corrections, 31 runs: 2 to 3 s each on 4 vCPUs (AMD EPYC), summing to 67 s.", "Its runs, timed or not, include those on the perfect crystal, and the semilocal search for the defect's structures."]}}